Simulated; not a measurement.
{"material": "I4/mmm WSi₂(001) on I4/m Zr₅Te₄(110)", "family": "joints between two conductors", "design": {"substrate": "Zr5Te4", "film": "WSi2", "fit": 1}, "method": "One abrupt interface between two stoichiometric slabs in vacuum, at 0 K, with the film strained to the substrate. Indices are on the axes of each space group's standard setting. Each crystal was relaxed beforehand in r²SCAN+rVV10 in VASP. The learned potential PET-MAD ranked its faces and endings, and with D3 chose the arrangement, and but for magnetic metals and some other magnets set the film's thinning and inner displacements and each slab's far face, which DFT holds as they are. r²SCAN+rVV10 in our DFT code (PAW, 480 eV, dipole correction) relaxed up to 6 Å on each side of the interface, and the same atoms of each slab alone, for up to three pairs of endings. The values are those of the pair with the highest work of separation less the cost of its two cuts, which is the potential's less what the bare slabs gain in DFT.", "check_against_measurements": {"summary": "The works were compared with published values for 30 pairs. The 6 pairs of solid elements, whose values rest on estimated surface energies, were 0.27 J/m² off (root mean square), but the 24 of a metal on a carbide, nitride or boride, mostly measured as liquid drops and then raised by 28% (the median by which the solid metals' calculated surface energies exceed their liquids' measured surface tensions), were 1.3 J/m² too high on average, and their differences hardly beat predicting none (1.15 against 1.26 J/m²). The work functions of 41 faces, nearly all of elements, were 0.31 eV off, and 0.11 eV too low on average. Works between other compounds, and the distance, are unchecked. About a fifth of the library was added after this comparison: most of its magnets, ordered alloys and semimetals, every crystal of over 24 atoms, and those with Pr, Nd or a noble gas.", "properties": {"work of separation": {"bar": "missed, with an error in a change of 1.18 J/m², against a bar of 0.45 and 1.44 for predicting no change", "least_change_taken_as_resolved": "1.45 J/m²"}, "contact potential": {"bar": "missed, with an error in a change of 0.41 eV, against a bar of 0.30 and 0.82 for predicting no change", "least_change_taken_as_resolved": "0.45 eV"}}}, "warnings": ["Nothing tests how far the two crystals would react in time, or whether this interface could be grown. Other faces, endings or oxygen contents can give very different values."], "substrate": {"formula": "Zr5Te4", "space_group": "I4/m", "lattice_lengths_A": [10.804, 10.804, 3.87], "face": "(110)", "cells_in_the_ending": 1, "outer_planes_before_relaxing": "ZrTe, Te at 0.8 Å, Zr at 2.1 Å, Zr at 2.5 Å", "on_the_relaxed_bare_face": "each element's outermost atom lies at a depth of 0.0 Å for Te and 0.4 Å for Zr", "bare_work_function_eV": 3.61}, "film": {"formula": "WSi2", "space_group": "I4/mmm", "lattice_lengths_A": [3.204, 3.204, 7.795], "face": "(001)", "cells_in_the_ending": 1, "outer_planes_before_relaxing": "Si, W at 1.3 Å, Si at 2.6 Å", "on_the_relaxed_bare_face": "each element's outermost atom lies at a depth of 0.0 Å for Si and 1.3 Å for W", "note": "The lattice lengths are the unstrained crystal's, and the bare levels the strained film's.", "bare_work_function_eV": 4.67}, "fit": "12 cells of WSi₂(001) on 4 of Zr₅Te₄(110), with [100] along [1-13], in 118.3 Å² and 180 atoms; the film is strained by +0.1% and −4.0% in the plane and +0.9% along its normal", "values": {"work_of_separation_J_per_m2": 1.79, "shortest_distance_across_A": 2.67, "contact_potential_eV": 1.06}, "standard_errors": {}, "definitions": {"work_of_separation_J_per_m2": "The energy to part the interface into two relaxed slabs, with the film still strained.", "shortest_distance_across_A": "The shortest distance between an atom of the substrate and one of the film.", "contact_potential_eV": "The film's work function less the substrate's, on the bare faces that join."}, "search": ["the learned potential PET-MAD, with D3's dispersion, relaxed 32 placings, and has a work of separation of 1.82 J/m² for this one", "Zr₅Te₄ ends, before relaxing and in one cell of its face, in ZrTe, Te at 0.8 Å, Zr at 2.1 Å, Zr at 2.5 Å", "WSi₂ ends, before relaxing and in one cell of its face, in Si, W at 1.3 Å, Si at 2.6 Å"], "other_endings": [], "bonding": "shortest distance across 2.67 Å (Si–Zr, the film's atom first); contacts within 1.17 times their covalent radii and 0.7 Å of both atoms' shortest: Si–Zr 10.1 per nm² at 2.67–3.06 Å, W–Zr 1.7 per nm² at 3.30–3.35 Å", "structure": {"cell_A": [[5.804, 7.64, 0.0], [-9.674, 7.64, 0.0], [0.0, 0.0, 40.32]], "symbols": "Te Zr Te Zr Zr Zr Te Zr Te Te Zr Te Zr Zr Zr Te Zr Te Te Zr Te Zr Zr Zr Te Zr Te Te Zr Te Zr Zr Zr Te Zr Te Te Zr Te Zr Zr Zr Te Zr Te Te Zr Te Zr Zr Zr Te Zr Te Te Zr Te Zr Zr Zr Te Zr Te Te Zr Te Zr Zr Zr Te Zr Te Si W Si Si W Si Si W Si Si W Si Si W Si Si W Si Si W Si Si W Si Si W Si Si W Si Si W Si Si W Si Si W Si Si W Si Si W Si Si W Si Si W Si Si W Si Si W Si Si W Si Si W Si Si W Si Si W Si Si W Si Si W Si Si W Si Si W Si Si W Si Si W Si Si W Si Si W Si Si W Si Si W Si Si W Si Si W Si Si W Si", "substrate_atoms": 72, "positions_from_the_learned_potential_A": [[-1.94, 9.32, 7.4], [-7.74, 7.19, 7.75], [-3.87, 12.7, 8.18], [-3.87, 10.07, 9.48], [-5.8, 7.63, 10.0], [-1.93, 12.82, 10.4], [-1.93, 10.18, 11.71], [-3.87, 8.09, 12.42], [-3.87, 13.52, 12.5], [-3.87, 9.4, 15.05], [-3.87, 14.83, 15.13], [-1.93, 12.73, 15.8], [-1.94, 10.08, 17.16], [-3.87, 7.66, 17.58], [-3.85, 12.82, 17.97], [-3.89, 10.18, 19.37], [-1.93, 8.14, 20.34], [-1.94, 13.56, 20.0], [1.93, 9.32, 7.4], [-3.87, 7.19, 7.75], [-5.81, 5.06, 8.18], [0.0, 10.07, 9.48], [-1.94, 7.63, 10.0], [-3.87, 5.18, 10.4], [1.93, 10.18, 11.71], [-0.0, 8.09, 12.42], [-5.8, 5.88, 12.5], [-0.0, 9.4, 15.05], [-5.8, 7.19, 15.13], [-3.87, 5.09, 15.78], [1.92, 10.08, 17.16], [-0.01, 7.65, 17.59], [-5.78, 5.18, 17.96], [-0.01, 10.18, 19.39], [1.89, 8.09, 20.5], [-3.89, 5.9, 19.99], [-5.81, 9.32, 7.4], [3.87, 7.19, 7.75], [1.93, 5.06, 8.18], [-7.74, 10.07, 9.48], [-3.87, 15.27, 10.0], [3.87, 5.18, 10.4], [-5.8, 10.18, 11.71], [-7.74, 8.09, 12.42], [1.93, 5.88, 12.5], [-7.74, 9.4, 15.05], [1.93, 7.19, 15.13], [-5.8, 12.74, 15.8], [-5.79, 10.09, 17.13], [-7.74, 7.67, 17.58], [1.96, 5.23, 17.97], [1.94, 2.61, 19.31], [-5.87, 8.14, 20.33], [3.92, 5.95, 20.02], [-0.0, 1.68, 7.4], [-0.0, 7.19, 7.75], [-1.94, 5.06, 8.18], [-1.93, 2.44, 9.48], [1.93, 7.63, 10.0], [0.0, 5.18, 10.4], [-0.0, 2.54, 11.71], [3.87, 8.09, 12.42], [-1.93, 5.88, 12.5], [-1.93, 1.76, 15.05], [-1.93, 7.19, 15.13], [0.01, 5.09, 15.8], [-0.03, 2.45, 17.15], [3.88, 7.67, 17.58], [-1.94, 5.16, 17.94], [-1.97, 2.53, 19.38], [0.05, 0.63, 20.5], [-0.04, 5.84, 20.0], [-0.01, 3.16, 32.92], [-2.19, 2.84, 31.59], [-0.01, 3.16, 30.34], [-2.19, 2.84, 29.02], [-0.01, 3.16, 27.72], [-2.19, 2.84, 26.41], [-0.0, 3.15, 25.08], [-2.18, 2.84, 23.86], [0.01, 3.02, 22.43], [-7.26, 8.89, 32.92], [0.23, 0.93, 31.59], [-7.26, 8.88, 30.34], [0.23, 0.93, 29.02], [-7.27, 8.89, 27.72], [0.23, 0.93, 26.42], [-7.27, 8.9, 25.09], [0.22, 0.92, 23.85], [-7.37, 8.9, 22.47], [-4.84, 6.98, 32.92], [-7.02, 6.66, 31.59], [-4.85, 6.97, 30.34], [-7.03, 6.66, 29.02], [-4.85, 6.98, 27.72], [-7.02, 6.66, 26.41], [-4.83, 6.98, 25.09], [-7.02, 6.67, 23.87], [-4.83, 6.98, 22.54], [-2.43, 5.07, 32.92], [-4.61, 4.75, 31.59], [-2.43, 5.06, 30.34], [-4.61, 4.75, 29.02], [-2.43, 5.07, 27.72], [-4.61, 4.75, 26.41], [-2.43, 5.07, 25.11], [-4.61, 4.73, 23.83], [-2.43, 5.07, 22.57], [1.93, 5.7, 32.92], [-0.25, 5.38, 31.59], [1.93, 5.7, 30.34], [-0.25, 5.39, 29.02], [1.92, 5.71, 27.72], [-0.25, 5.38, 26.41], [1.92, 5.71, 25.11], [-0.25, 5.37, 23.85], [1.93, 5.78, 22.53], [-5.33, 11.43, 32.92], [2.17, 3.47, 31.59], [-5.33, 11.43, 30.34], [2.16, 3.48, 29.02], [-5.33, 11.44, 27.72], [2.16, 3.47, 26.41], [-5.33, 11.42, 25.08], [2.16, 3.5, 23.8], [-5.34, 11.44, 22.52], [-2.91, 9.52, 32.92], [-5.09, 9.2, 31.59], [-2.91, 9.52, 30.34], [-5.09, 9.21, 29.02], [-2.92, 9.53, 27.72], [-5.09, 9.21, 26.41], [-2.92, 9.52, 25.07], [-5.11, 9.21, 23.8], [-2.92, 9.52, 22.46], [-0.49, 7.61, 32.92], [-2.67, 7.29, 31.59], [-0.49, 7.61, 30.34], [-2.67, 7.3, 29.02], [-0.5, 7.62, 27.72], [-2.67, 7.3, 26.41], [-0.48, 7.61, 25.1], [-2.65, 7.3, 23.81], [-0.4, 7.65, 22.5], [3.86, 8.25, 32.92], [1.68, 7.93, 31.59], [3.86, 8.25, 30.34], [1.68, 7.93, 29.02], [3.86, 8.25, 27.72], [1.68, 7.94, 26.42], [3.86, 8.25, 25.12], [1.7, 7.93, 23.84], [3.86, 8.28, 22.52], [-3.39, 13.98, 32.92], [4.1, 6.02, 31.59], [-3.4, 13.98, 30.34], [4.1, 6.02, 29.02], [-3.4, 13.98, 27.72], [4.1, 6.02, 26.42], [-3.38, 13.98, 25.11], [4.1, 6.03, 23.91], [-3.43, 14.02, 22.54], [-0.97, 12.07, 32.92], [-3.16, 11.75, 31.59], [-0.98, 12.07, 30.34], [-3.16, 11.75, 29.02], [-0.98, 12.07, 27.72], [-3.16, 11.75, 26.41], [-0.98, 12.07, 25.1], [-3.16, 11.76, 23.8], [-0.98, 12.07, 22.55], [1.44, 10.16, 32.92], [-0.74, 9.84, 31.59], [1.44, 10.16, 30.34], [-0.74, 9.84, 29.02], [1.44, 10.16, 27.72], [-0.74, 9.84, 26.41], [1.44, 10.15, 25.09], [-0.74, 9.84, 23.84], [1.48, 10.09, 22.46]], "relaxed_positions_A": [[-1.94, 9.32, 7.4], [-7.74, 7.19, 7.75], [-3.87, 12.7, 8.18], [-3.87, 10.07, 9.48], [-5.8, 7.63, 10.0], [-1.93, 12.82, 10.4], [-1.93, 10.18, 11.71], [-3.87, 8.09, 12.42], [-3.87, 13.52, 12.5], [-3.87, 9.4, 15.05], [-3.87, 14.83, 15.13], [-1.93, 12.74, 15.81], [-1.95, 10.09, 17.15], [-3.88, 7.63, 17.6], [-3.82, 12.81, 18.01], [-3.87, 10.18, 19.35], [-2.02, 8.12, 20.4], [-1.9, 13.6, 20.06], [1.93, 9.32, 7.4], [-3.87, 7.19, 7.75], [-5.81, 5.06, 8.18], [0.0, 10.07, 9.48], [-1.94, 7.63, 10.0], [-3.87, 5.18, 10.4], [1.93, 10.18, 11.71], [0.0, 8.09, 12.42], [-5.8, 5.88, 12.5], [0.0, 9.4, 15.05], [-5.8, 7.19, 15.13], [-3.88, 5.08, 15.79], [1.89, 10.08, 17.17], [-0.03, 7.62, 17.61], [-5.79, 5.11, 17.98], [-0.05, 10.1, 19.38], [1.85, 8.1, 20.57], [-3.91, 5.85, 20.01], [-5.81, 9.32, 7.4], [3.87, 7.19, 7.75], [1.93, 5.06, 8.18], [-7.74, 10.07, 9.48], [-3.87, 15.27, 10.0], [3.87, 5.18, 10.4], [-5.8, 10.18, 11.71], [-7.74, 8.09, 12.42], [1.93, 5.88, 12.5], [-7.74, 9.4, 15.05], [1.93, 7.19, 15.13], [-5.78, 12.74, 15.81], [-5.79, 10.1, 17.14], [-7.73, 7.67, 17.61], [1.95, 5.18, 17.97], [1.95, 2.58, 19.31], [-5.8, 8.21, 20.4], [3.9, 5.95, 20.05], [-0.0, 1.68, 7.4], [-0.0, 7.19, 7.75], [-1.94, 5.06, 8.18], [-1.93, 2.44, 9.48], [1.93, 7.63, 10.0], [0.0, 5.18, 10.4], [0.0, 2.54, 11.71], [3.87, 8.09, 12.42], [-1.93, 5.88, 12.5], [-1.93, 1.76, 15.05], [-1.93, 7.19, 15.13], [0.01, 5.09, 15.8], [-0.02, 2.45, 17.16], [3.87, 7.65, 17.61], [-1.94, 5.11, 17.95], [-1.98, 2.48, 19.35], [0.05, 0.61, 20.56], [-0.02, 5.83, 20.03], [-0.03, 3.21, 33.0], [-2.21, 2.89, 31.67], [-0.03, 3.21, 30.42], [-2.21, 2.89, 29.1], [-0.03, 3.21, 27.8], [-2.2, 2.9, 26.46], [-0.02, 3.2, 25.13], [-2.18, 2.97, 23.87], [0.03, 2.94, 22.33], [-7.28, 8.94, 33.0], [0.21, 0.98, 31.67], [-7.29, 8.94, 30.42], [0.21, 0.98, 29.1], [-7.29, 8.94, 27.8], [0.21, 0.99, 26.48], [-7.3, 8.95, 25.15], [0.19, 0.96, 23.89], [-7.4, 9.03, 22.49], [-4.87, 7.03, 33.0], [-7.05, 6.71, 31.67], [-4.87, 7.03, 30.42], [-7.05, 6.71, 29.1], [-4.87, 7.03, 27.8], [-7.04, 6.72, 26.46], [-4.84, 7.03, 25.16], [-7.01, 6.74, 23.9], [-4.77, 7.06, 22.58], [-2.45, 5.12, 33.0], [-4.63, 4.8, 31.67], [-2.45, 5.12, 30.42], [-4.63, 4.8, 29.1], [-2.45, 5.12, 27.8], [-4.64, 4.79, 26.46], [-2.47, 5.16, 25.16], [-4.67, 4.77, 23.85], [-2.48, 5.17, 22.58], [1.91, 5.76, 33.0], [-0.27, 5.44, 31.67], [1.9, 5.76, 30.42], [-0.27, 5.44, 29.1], [1.9, 5.76, 27.8], [-0.28, 5.44, 26.46], [1.89, 5.78, 25.17], [-0.27, 5.42, 23.93], [1.89, 5.84, 22.56], [-5.35, 11.49, 33.0], [2.14, 3.53, 31.67], [-5.35, 11.49, 30.42], [2.14, 3.53, 29.1], [-5.35, 11.49, 27.8], [2.14, 3.54, 26.46], [-5.38, 11.48, 25.11], [2.12, 3.57, 23.8], [-5.37, 11.25, 22.35], [-2.93, 9.58, 33.0], [-5.11, 9.26, 31.67], [-2.93, 9.58, 30.42], [-5.11, 9.26, 29.1], [-2.94, 9.58, 27.8], [-5.12, 9.27, 26.46], [-2.95, 9.58, 25.14], [-5.14, 9.23, 23.89], [-3.02, 9.56, 22.48], [-0.51, 7.67, 33.0], [-2.69, 7.35, 31.67], [-0.51, 7.67, 30.42], [-2.69, 7.35, 29.1], [-0.52, 7.67, 27.8], [-2.69, 7.36, 26.47], [-0.5, 7.65, 25.17], [-2.65, 7.35, 23.85], [-0.44, 7.74, 22.57], [3.84, 8.31, 33.0], [1.66, 7.99, 31.67], [3.84, 8.3, 30.42], [1.66, 7.99, 29.1], [3.84, 8.31, 27.8], [1.66, 8.0, 26.48], [3.84, 8.3, 25.17], [1.68, 8.0, 23.86], [3.83, 8.45, 22.55], [-3.41, 14.04, 33.0], [4.08, 6.08, 31.67], [-3.42, 14.03, 30.42], [4.08, 6.08, 29.1], [-3.42, 14.04, 27.8], [4.08, 6.08, 26.46], [-3.4, 14.03, 25.17], [4.08, 6.07, 23.95], [-3.42, 14.04, 22.61], [-1.0, 12.13, 33.0], [-3.18, 11.81, 31.67], [-1.0, 12.12, 30.42], [-3.18, 11.81, 29.1], [-1.0, 12.13, 27.8], [-3.19, 11.8, 26.46], [-1.03, 12.14, 25.14], [-3.22, 11.81, 23.81], [-1.04, 12.11, 22.55], [1.42, 10.22, 33.0], [-0.76, 9.9, 31.67], [1.42, 10.21, 30.42], [-0.76, 9.9, 29.1], [1.42, 10.22, 27.8], [-0.76, 9.9, 26.46], [1.42, 10.21, 25.14], [-0.77, 9.9, 23.92], [1.48, 10.15, 22.46]], "largest_force_eV_per_A": 0.034}, "run_times": ["structure search with the learned potential PET-MAD and D3 (180 atoms): 240 s on 16 vCPUs (AMD EPYC).", "r²SCAN+rVV10 relaxation of a slab in our DFT code, 3 runs (72 to 180 atoms): 67 to 903 s each on 16 vCPUs (AMD EPYC).", "r²SCAN+rVV10 single point of a slab in our DFT code (180 atoms): 408 s on 60 vCPUs (Intel Xeon).", "r²SCAN+rVV10 single point of a slab in our DFT code, 2 runs (72 to 108 atoms): 47 to 73 s each on 16 vCPUs (AMD EPYC)."]}